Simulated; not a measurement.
{"fragment": "cyclo[CCHCHCHCHCHCHCH]", "formula": "C8H7", "face": "θ-CuAl₂(001)", "about": "Part of a network of reactions for the thermal atomic layer deposition of CuAl2 on itself. The slab was cut from the crystal at rev-vdW-DF2's lattice (a = 6.044, c = 4.870 Å), and is 7.1 Å thick, with its lowest 55% of atoms held and Al outermost. In rev-vdW-DF2 it had the lowest surface energy of 29 endings of 9 low-index faces that aren't polar, each in its smallest cell, at chemical potentials midway between those of the film's equilibria with its two neighbouring solids. In rev-vdW-DF2's tests of this slab with Cl, CO and an adatom, a finer k-mesh than the energies' moved an energy of adsorption by up to 0.07 eV (5.8%), a wider cell (where the site was the same) by 0.02 eV (1.8%), and more held layers by 0.10 eV (8.0%), where the percentages are of those energies' mean size. The film is taken to be this form of the crystal, though it may grow in another, or be amorphous.", "method": "Plane-wave PAW DFT. rev-vdW-DF2 made the structures and vibrations, from starts that learned potentials proposed, and r²SCAN+rVV10, optB88-vdW and RPBE are single points on those structures. optB88-vdW is close kin to rev-vdW-DF2, so their agreement shows little, and RPBE has no dispersion, so it binds large fragments too weakly. A star marks what is adsorbed. Each fragment is alone in its cell on a clean face, where a film that grows is crowded and rough. Energies are electronic, with no zero-point energy unless they say so. The slab is Al64Cu24, with its lowest 48 atoms held, in a cell of 1.46 nm² by 25 Å, with a dipole correction. Its k-mesh is 3×3 for structures and 3×3 for energies, which are extrapolated from a Gaussian smearing of 0.2 eV. Each energy had a search for lower electronic states. rev-vdW-DF2's also tested for a magnet, and the other methods have spin only where it found one. Free molecules and solids were relaxed in rev-vdW-DF2 too, in cells and meshes of their own, and each method has one cutoff for them and the slab. Atoms count as bonded within 1.22 times the sum of their covalent radii plus 0.1 Å, and hollows of different stacking aren't told apart. Wavenumbers are with the slab held still, so by the reduced mass the stretch of a bond to one of its atoms is too low, by up to about half where that atom is much the lighter.", "search": "The learned potential PET-MAD relaxed 112 starts, which were made by docking it at random sites. It then tried 96 changes to the lowest. Another learned potential relaxed 144 more starts. DFT relaxed 5 of the proposed structures.", "known_errors": ["Against 9 binding energies of H, O and small molecules on Ru, Rh and Ir, derived from measurements, the mean absolute error was 0.33 eV (29% of the mean size) in rev-vdW-DF2, 0.49 (43%) in r²SCAN+rVV10, 0.33 (29%) in optB88-vdW and 0.29 (25%) in RPBE. In rev-vdW-DF2, all of them were too strong. RPBE's error is mostly that of NH₃ and two alkanes, which it binds too weakly or not at all. In rev-vdW-DF2, 7 differences between them of over 0.2 eV (0.61 on average) were 25% off, and 100% had the right sign. So rev-vdW-DF2 missed our pass mark (0.2 eV and 25%, with differences under 50% off and 85% right in sign). Trends between faces are barely tested. No measured case had a halogen, a precursor or a large ligand, or was on Mo or a compound.", "A random 75 early fragments were searched again, about three times as hard and from another seed. In rev-vdW-DF2 that found a state over 0.1 eV lower (3% of a mean formation energy) in 6 of them, by at most 0.8 eV. The larger ones among them had had about 50 to 65 starts on PET-MAD, where later ones have 112."], "first_starts_that_became_something_else_on_PET-MAD": {"[CH]1[CH][CH][C]2[CH][CH]2[CH][CH]1*": 3, "[C]1[CH][CH][CH][CH][CH]2[CH][CH]12*": 2, "[C]1[CH][CH][CH]2[CH][CH][CH][CH]12*": 1, "[C]1[CH][CH][CH][CH]2[CH][CH]2[CH]1*": 1, "others": 2}, "formation_energy_eV": {"reaction": "8 CH4(g) → cyclo[CCHCHCHCHCHCHCH]* + 12.5 H2(g)", "rev-vdW-DF2": 8.94, "r²SCAN+rVV10": 10.18, "optB88-vdW": 8.78, "RPBE": 11.08, "range": "2.30 eV, 24% of their mean size (1.40 eV without RPBE)", "signs": "agree"}, "in_rev-vdW-DF2": {"bonded": "C to 3 Al; C to 1 Al (×3)", "bonds_to_the_slab_Å": {"C1–Al(s)": [2.08, 2.49, 2.49], "C2–Al(s)": [2.16], "C8–Al(s)": [2.29], "C14–Al(s)": [2.16]}, "own_bonds_Å": {"C1–C2": 1.44, "C2–C4": 1.43, "C4–C6": 1.38, "C6–C8": 1.43, "C8–C10": 1.43, "C10–C12": 1.38, "C1–C14": 1.44, "C12–C14": 1.43}, "bader_charge_e": -2.13, "bader_charges_e": {"C1": -0.79, "C2": -0.41, "C4": -0.06, "C6": -0.05, "C8": -0.37, "C10": -0.05, "C12": -0.06, "C14": -0.41}, "work_function_eV": {"clean": 4.06, "with_it": 4.14}, "largest_move_of_a_slab_atom_Å": 0.56, "wavenumbers_cm-1": "62 118 123 146 153 231 286 296 327 345 421 514 580 675 691 748 749 757 773 798 855 871 898 917 922 953 1142 1162 1287 1292 1324 1387 1392 1419 1434 1453 1513 1526 2965 2966 3011 3021 3029 3041 3046", "poses_and_their_eV_above_it_on_the_structures_mesh": [["C to 3 Al; C to 1 Al (×3)", 0.0], ["C to 2 Al; C to 1 Al (×2)", 0.05], ["C to 2 Al; C to 1 Al (×4)", 0.28]], "structure_Å": "C1 0.00 0.00 1.77; C2 -0.56 1.28 2.13; H3 -1.66 1.26 2.08; C4 -0.07 2.50 2.69; H5 -0.88 3.20 2.91; C6 1.19 3.04 2.82; H7 1.19 4.12 3.05; C8 2.51 2.51 2.67; H9 3.27 3.27 2.88; C10 3.04 1.19 2.83; H11 4.11 1.19 3.06; C12 2.50 -0.07 2.69; H13 3.20 -0.88 2.92; C14 1.28 -0.56 2.13; H15 1.26 -1.66 2.08; Al(s) 1.76 -0.33 0.04; Al(s) -1.11 -1.11 0.40; Al(s) -0.33 1.76 0.04; Al(s) 2.66 2.66 0.39"}, "run_times": ["a search for a fragment's poses with the learned potential PET-MAD (103 atoms): 852 s on 16 vCPUs (AMD EPYC).", "relaxations with a learned potential, and not DFT (103 atoms): 24 s on one shared H100.", "rev-vdW-DF2 relaxation of a slab, 6 runs (88 to 103 atoms): 45 to 397 s each on 16 vCPUs (AMD EPYC, Intel Xeon).", "rev-vdW-DF2 single point on a slab, with a search for lower electronic states, 4 runs (88 to 103 atoms): 29 to 285 s each on 16 vCPUs (AMD EPYC).", "r²SCAN+rVV10 single point on a slab, with a search for lower electronic states, 2 runs (88 to 103 atoms): 112 to 154 s each on 16 vCPUs (AMD EPYC).", "optB88-vdW single point on a slab, with a search for lower electronic states, 2 runs (88 to 103 atoms): 32 to 55 s each on 16 vCPUs (AMD EPYC).", "RPBE single point on a slab, with a search for lower electronic states, 2 runs (88 to 103 atoms): 34 to 35 s each on 16 vCPUs (AMD EPYC).", "rev-vdW-DF2 force constants of an adsorbate by finite differences in the DFT code, 3 runs (103 atoms): 794 to 1,120 s each on 16 vCPUs (AMD EPYC)."]}